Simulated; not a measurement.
{"formula": "Tl3Br5Cl", "space_group": "C2/m", "property": "relaxed structure and formation energy", "method": {"name": "r²SCAN+rVV10", "program": "our DFT code"}, "notes": ["A learned potential took the relaxation's first steps, and DFT finished it. No distortion of lower symmetry was looked for, except any that an order of spins or orbitals brings, so the crystal may be unstable against one.", "The values with spin–orbit coupling rest on a further run, with no atom moved. All the others leave it out. In our tests on six compounds, our DFT code and VASP differed by 0.01 eV per atom on average in the coupling's effect on the formation energy.", "The hull is built from a list of measured and predicted phases of these elements, in the same method. Most of those were relaxed by a learned potential and then loosely by DFT, which in a few left the potential's cell as it was.", "Without spin–orbit coupling, which lowers free atoms of Tl, Pb, Bi and Po, the cohesive energy is too high.", "A label such as Tl1 counts that element's sites, in the structure's order.", "The formation energy is relative to hcp Tl, solid Br₂ and Cl₂ molecules.", "Our list of phases has no other structure of this formula, so none was compared."], "caution": "Some of these results are doubtful; see the notes after them.", "values": {"formation_energy_eV_per_atom": -0.716, "energy_above_hull_meV_per_atom": 59, "cohesive_energy_eV_per_atom": 2.47, "band_gap_eV": 1.09, "gap_is_direct": false, "least_direct_gap_eV": 1.21, "density_g_per_cm3": 5.86, "volume_Å3_per_atom": 33.02, "magnetic_order": "none", "formation_energy_with_spin_orbit_eV_per_atom": -0.674, "band_gap_with_spin_orbit_eV": 1.06, "least_direct_gap_with_spin_orbit_eV": 1.17, "dimensions_of_bonding": 3, "is_polar": false, "nearest_neighbours_Å": {"Tl–Br": 2.59, "Tl–Cl": 2.74}, "neighbours": {"Tl1": "4 Br (2 at 2.61 and 2 at 2.84 Å) and 2 Cl at 2.78 Å [TlBr₄Cl₂ octahedron]", "Tl2": "8 Br (2 at 3.32, 2 at 3.33 and 4 at 3.38 Å) [TlBr₈ cube]", "Tl3": "5 Br at 2.59 to 2.94 Å and 1 Cl at 2.74 Å [TlBr₅Cl octahedron, uneven bonds, angles 87 to 96°]", "Tl4": "6 Br (2 at 3.29, 2 at 3.36 and 2 at 3.39 Å) and 2 Cl at 3.32 and 3.37 Å [TlBr₆Cl₂ cube]", "Br1": "3 Tl (1 at 2.61 and 2 at 3.29 Å)", "Br2 and Br3": "4 Tl (2 at 2.84 to 2.94 and 2 at 3.32 to 3.36 Å, the nearest two 91 to 93° apart)", "Br4": "3 Tl (1 at 2.59, 1 at 3.38 and 1 at 3.39 Å)", "Cl": "4 Tl (2 at 2.74 to 2.78 and 2 at 3.32 to 3.37 Å, the nearest two 95° apart)"}, "shortest_distances_of_other_pairs_Å": {"Tl–Tl": 3.95}, "lowest_mixture_of_other_formulas": [{"formula": "TlBr3", "space_group": "C2/m", "share_of_atoms": 0.444, "formation_energy_eV_per_atom": -0.577, "structure_is_by_analogy": true}, {"formula": "Tl2Br3", "space_group": "C2/c", "share_of_atoms": 0.37, "formation_energy_eV_per_atom": -0.826, "structure_is_from": "the Materials Project"}, {"formula": "Tl2Cl3", "space_group": "Pnma", "share_of_atoms": 0.185, "formation_energy_eV_per_atom": -1.147, "structure_is_from": "the Materials Project"}], "energy_above_that_mixture_meV_per_atom": 59}, "structure": {"cell": {"a": 10.075, "b": 10.48, "c": 12.352, "beta": 114.29}, "sites": [["Tl", "2a", 0, 0, 0], ["Tl", "2d", 0, 0.5, 0.5], ["Tl", "4i", -0.008, 0, 0.3276], ["Tl", "4i", 0.5001, 0, 0.8401], ["Br", "4g", 0, 0.2489, 0], ["Br", "4i", 0.217, 0, 0.5726], ["Br", "4i", 0.2159, 0, 0.2365], ["Br", "8j", 0.0013, 0.2468, 0.6697], ["Cl", "4i", 0.2061, 0, 0.9048]], "relaxed_in": "r²SCAN+rVV10", "before_relaxation": {"source": "a calculated one from the Alexandria database", "space_group": "C2/m", "cell": {"a": 10.484, "b": 10.101, "c": 12.973, "beta": 91.66}, "sites": [["Tl", "2a", 0, 0, 0], ["Tl", "2d", 0, 0.5, 0.5], ["Tl", "4i", 0.0093, 0, 0.3307], ["Tl", "4i", 0.4613, 0, 0.833], ["Br", "4g", 0, 0.2663, 0], ["Br", "4i", 0.183, 0, 0.5043], ["Br", "4i", 0.188, 0, 0.1682], ["Br", "8j", 0.0094, 0.2663, 0.6691], ["Cl", "4i", 0.1667, 0, 0.8371]]}}, "notes_on_the_results": {"notes": ["The crystal's relaxation moved far from the starting structure.", "Through its 4 to 8 Br and 0 to 2 Cl, each Tl shares faces with 0 to 2 Tl, edges with 2 to 4 Tl, and corners with 8 Tl.", "No moments survive from a start with parallel spins.", "The band gap is indirect, from Γ to a point near k = (0.34, 0, −0.04). At their nearest, the two edges' k-points lie 0.23 Å⁻¹ apart. The least direct gap lies at a point near k = (0.25, 0, −0.03). Here k is in the reciprocal axes of the conventional cell.", "At its size, the gap in r²SCAN+rVV10 is typically 20 to 40% too narrow, by our tests, and can be under half the real one."], "on_the_method": {"known_error": "On compounds with a large volume per atom in our tests, it missed measured formation enthalpies by 0.06 eV per atom and volumes by 1.7% on average. Its competing phases and elements may have used any of our builds. Put on one zero, their energies agreed within 0.13 meV per atom in nine of ten, but about one magnetic run in fifty ended in another state."}}, "run_times": {"relaxation_and_ground_state": ["The learned potential PET-MAD, first guess at the structure, which DFT may not use (18 atoms): 18 s on 4 vCPUs (AMD EPYC).", "Our DFT code, r²SCAN+rVV10 single point (18 atoms, 16 k-points, spin-polarised): 7 s on 16 vCPUs (Intel Xeon).", "Our DFT code, r²SCAN+rVV10 single point (18 atoms, 12 k-points): 21 s on 4 vCPUs (Intel Xeon).", "Our DFT code, r²SCAN+rVV10 relaxation, 3 runs (18 atoms): from 14 s (24 k-points, 5 steps) to 38 s (16 k-points, 20 steps) on 16 vCPUs (Intel Xeon), summing to 70 s.", "Our DFT code, r²SCAN+rVV10 single point with band energies, 3 runs (18 atoms, 24 k-points): from 6 s (bands at 11 k-points) to 21 s (bands at 53 k-points) on 16 vCPUs (Intel Xeon), summing to 38 s.", "Our DFT code, r²SCAN+rVV10+SOC single point with band energies (18 atoms, 12 k-points, bands at 11 k-points): 20 s on 16 vCPUs (Intel Xeon).", "Together these used 39 vCPU-minutes."]}}